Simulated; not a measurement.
{"material": "amorphous Ni₅₀B₃₅W₁₅", "nominal_atomic_percent": {"B": 35.0, "Ni": 50.0, "W": 15.0}, "how_its_cells_were_made": "The learned potential PET-MAD-S 1.6 cooled 6 melts of about 100 atoms (starting temperature 3500 to 4100 K) at 96 to 110 K/ps, with its pressure corrected to DFT's, to 45% of their starting temperature, and then to 300 K in a few ps. VASP, in r²SCAN at one k-point, without spin, then relaxed each glass's atoms and volume at 0 K. So fast a quench leaves more disorder than a real glass has, and the composition may really crystallise or unmix.", "cell": "Number 5 of 6. One cell's values scatter about the glass's.", "atoms_in_the_cell": {"B": 34, "Ni": 49, "W": 15}, "structure": {"method": "A learned potential's quench, relaxed in r²SCAN by VASP.", "cubic_cell_side_angstrom": 9.852, "positions_angstrom": {"B": [[1.85, 6.77, 7.12], [6.01, 0.37, 6.46], [7.72, 1.77, 9.49], [9.47, 6.58, 4.97], [9.15, 5.88, 9.36], [3.75, 2.9, 2.09], [1.05, 3.43, 9.69], [3.38, 7.14, 4.35], [2.64, 3.09, 5.26], [2.17, 9.82, 1.47], [4.41, 7.98, 3.19], [4.52, 0.37, 9.2], [1.26, 4.03, 5.9], [1.58, 0.55, 8.12], [2.4, 6.29, 0.67], [5.0, 3.26, 7.7], [8.77, 3.44, 4.18], [4.3, 3.84, 9.14], [9.29, 8.41, 2.49], [0.57, 0.27, 6.63], [4.8, 3.94, 0.91], [5.86, 5.16, 4.22], [6.29, 5.23, 1.16], [7.64, 2.87, 2.95], [5.0, 6.34, 8.0], [8.12, 9.58, 2.87], [4.96, 9.44, 2.32], [5.53, 9.11, 0.63], [7.93, 5.24, 0.53], [9.17, 1.59, 6.24], [7.37, 4.59, 6.89], [0.75, 0.15, 0.09], [8.19, 8.45, 8.02], [6.38, 1.98, 3.95]], "Ni": [[3.8, 7.07, 6.45], [2.71, 5.29, 5.04], [8.75, 3.98, 8.7], [1.15, 5.2, 8.82], [4.97, 5.87, 2.58], [1.92, 2.04, 1.14], [6.84, 3.59, 4.9], [8.26, 8.03, 4.25], [8.16, 6.26, 7.62], [7.58, 5.9, 5.35], [8.3, 1.35, 4.2], [5.81, 3.54, 2.5], [9.6, 1.98, 0.23], [2.49, 6.12, 2.62], [2.39, 1.15, 6.07], [0.3, 4.81, 4.24], [4.67, 1.4, 3.31], [2.84, 6.91, 8.75], [6.33, 4.68, 8.62], [0.51, 9.7, 4.72], [4.22, 9.83, 7.25], [7.67, 3.33, 0.97], [2.03, 8.77, 7.02], [2.81, 4.27, 0.64], [4.61, 5.83, 0.09], [5.41, 5.08, 6.33], [4.0, 0.91, 1.14], [0.42, 5.67, 6.57], [3.81, 9.2, 4.92], [2.63, 9.39, 9.41], [1.56, 7.36, 5.16], [0.31, 0.4, 2.29], [5.45, 7.05, 4.61], [9.68, 2.82, 2.56], [0.67, 2.4, 4.86], [1.18, 8.07, 1.18], [3.25, 1.93, 8.6], [2.16, 3.7, 3.08], [3.78, 7.95, 1.27], [2.28, 8.62, 3.18], [0.32, 6.87, 3.17], [5.65, 2.37, 9.52], [9.44, 8.03, 6.41], [9.25, 0.53, 8.22], [4.72, 8.15, 8.85], [8.86, 6.93, 1.23], [4.29, 3.8, 4.21], [7.99, 0.02, 6.21], [8.95, 3.66, 6.17]], "W": [[3.04, 4.33, 7.34], [6.56, 7.85, 2.24], [7.07, 2.33, 7.26], [0.36, 4.9, 1.42], [6.31, 7.91, 6.73], [0.87, 2.62, 7.65], [6.72, 1.02, 1.76], [7.85, 5.22, 2.89], [6.24, 9.55, 4.34], [0.3, 7.71, 8.76], [6.88, 7.16, 9.52], [8.46, 9.3, 0.52], [4.73, 2.06, 5.86], [2.35, 1.25, 3.53], [6.59, 0.06, 8.57]]}}, "density": {"method": "The volume that VASP's r²SCAN gave after the learned potential's quench.", "known_error": "Against 31 measured amorphous metals it was 3% high on average, and its root-mean-square error in a change was 9%.", "g_per_cm3": 10.4}, "resistivity": {"method": "Calculated by the Kubo–Greenwood formula, in r²SCAN without spin, by our plane-wave PAW DFT code, at 500 eV on a shifted 3×3×3 mesh. The formula's delta function is broadened to a half-width of 0.1 eV at 1/e of its height. The conductivity is averaged over the axes. The structure is VASP's relaxed one, with no thermal motion, so the temperature enters only by the Fermi function. Spin–orbit coupling, localisation beyond the cell, and a real sample's impurities, voids and surfaces are left out.", "known_error": "It narrowly missed our bar on 93 measured amorphous metals with under 40% of Mn, Fe and Co. It was about 10% low on average, and the root-mean-square error of the logarithm was 26% (32% among films), against 53% for one constant. By a split made afterwards, the 71 that are based on transition metals give 21% against 28%, with 83% of clearly different pairs in the right order, where our bar is 85%. All ten that measure over 300 µΩ cm came out at 0.4 to 0.7 of that. Only one of the 93 held nitrogen, and none was a boride or phosphide of an early transition metal.", "at_300_k_microohm_cm": 172.0, "at_other_broadenings_microohm_cm": {"0.05 eV": 181.0, "0.2 eV": 171.0, "0.4 eV": 168.0}, "notes_on_the_results": {"cautions": ["Among the checked alloys that were calculated at 100 to 200 µΩ cm, one constant did as well as this method (22%), so a small difference from another such alloy may not be real."]}}, "density_of_states": {"method": "Our sums over the same levels, in r²SCAN without spin, by our plane-wave PAW DFT code, each broadened by exp(−x²/s²) with s = 0.15 eV, and counting both spins.", "known_error": "It wasn't checked against measurements. A measured Sommerfeld coefficient is larger than the bare one, by the electrons' coupling to vibrations and spins.", "at_the_fermi_level_per_ev_and_atom": 0.52}, "run_times": ["r²SCAN ground state and Kubo–Greenwood sums in our DFT code (98 atoms): 104 s on 16 vCPUs (AMD EPYC)."]}